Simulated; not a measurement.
{"material": "amorphous SiO₂/largely crystalline HfO₂ with an oxide layer of 75% Ce and 25% Ta", "family": "dipole layers between amorphous silica and largely crystalline hafnia", "design": {"dopant": "Ce", "codopant": "Ta", "share": 25}, "added_cations_1e14_per_cm2": {"Ce": 5.44, "Ta": 1.81}, "method": "Learned potentials made this structure. NEP89 quenched the two films, and PET-MAD relaxed them, and then, with every mass set to 25 u, melted the middle of the stack at 5000 K, held it at 3200 K for 4.5 ps, cooled it to 1400 K in 9 ps and then to 100 K, and relaxed it. r²SCAN at 500 eV (PAW, Γ point, dipole correction) then relaxed it for up to 12 steps, towards 0.12 eV/Å. Atoms tagged 0 stayed where the potentials put them, and those tagged 2 moved as one body. The undoped stacks' and crystalline oxides' values were calculated beforehand in the DFT code, with the same PAW files. A threshold shift is the vacuum step of a blank, which is the same stack with a layer of HfO₂, less this stack's.", "check_against_measurements": "This method missed its check: for six elements, differences between mean shifts were 0.32 V off, where 0.25 was allowed and predicting no change gives 0.44. That supports a large change's direction, and not its size. The other quantities are unchecked. No measured shift was compared for Ce.", "limits": "There is no silicon channel, gate metal or fixed charge, and the layer was put at the interface by hand. The potentials have no explicit long-range electrostatics. PET-MAD's energies favour large dipoles more than r²SCAN's do, so it probably exaggerates differences between layers. The slab's free faces can set its gap. The melt's height is fixed by an assumed volume for each oxide, which the added thickness mostly repeats.", "note": "This is one small glass. Its step scatters from glass to glass by 0.6 to 1.2 V, depending on the layer, so only the mean of many is a prediction. A state's shares are as the DFT code divides it among the atoms, and another division would give other shares.", "zero_of_the_shifts": "The blank only adds HfO₂ to HfO₂, which should shift nothing, yet its vacuum step lies 0.26 ± 0.05 V from that of the stack with no layer, for an unknown cause. So the zero of these shifts is unsure by about that much, and those from the blank were mostly more negative than the measured ones.", "threshold_shift_of_all_cells_V": {"mean": -0.373, "standard_error": 0.055, "cells": 120, "mean_from_the_stack_with_no_layer": -0.098}, "r2SCAN": {"vacuum_step_hafnia_less_silica_eV": -0.759, "slab_gap_eV": 1.425, "highest_filled_state_shares": {"Si": 0.0, "O": 0.94, "Hf": 0.04, "Ce": 0.01, "Ta": 0.01}, "lowest_empty_state_shares": {"Si": 0.0, "O": 0.03, "Hf": 0.0, "Ce": 0.96, "Ta": 0.0}, "threshold_shift_V": -1.323, "largest_force_left_eV_per_angstrom": 0.131, "dopants": {"Ce": {"effective_coordination_number": 4.88, "oxygen_bond_angstrom": 2.217, "share_of_its_oxygens_on_Si": 0.54, "share_of_its_oxygens_on_Hf": 0.46}, "Ta": {"effective_coordination_number": 4.63, "oxygen_bond_angstrom": 1.908, "share_of_its_oxygens_on_Si": 0.5, "share_of_its_oxygens_on_Hf": 0.5}}, "Si_O_Si_bridges": 38, "oxygens_on_one_Si": 20, "O_O_bonds": 0}, "structure_from_the_learned_potentials": {"cell_angstrom": [10.5, 10.5, 30.0], "elements": "Si Si Si O O Si O Si O O O O O Si O Si O Si O O O Si O O Si O O O O O Si Si Si O Si Si O Si O O O O Si O Si O O O O O Si Si O O O Si Si O O O Si O O Si O O O O O O O O Hf O O O Hf O O O O O O O O O O O Hf Hf O O O O Hf O Hf Hf Hf Hf Hf O O O O Hf O Hf O Hf Hf O O O O Hf O O Hf O Hf Hf Hf O O Hf Hf O Hf Hf O O O O Hf O O O O O O O O O O O O O O O O O O Ce O O O O Ce Ta O Ce Ta Ce O O Ce Ce O", "tags": "1000001001111010101000100000111111001100000110100011111111101111011010001222122122122221111112211121212112121222112111222112211122122121112212211111111111111111111111111", "positions_angstrom": [[3.78, 9.34, 12.368], [4.351, 6.326, 9.028], [2.448, 8.462, 8.179], [2.838, 4.144, 6.339], [7.627, 9.33, 5.482], [5.653, 1.527, 7.929], [5.191, 0.722, 9.216], [7.677, 0.293, 6.176], [6.146, 0.677, 6.609], [7.634, 5.528, 15.05], [10.146, 7.187, 10.823], [2.976, 6.101, 14.917], [1.936, 1.988, 15.897], [7.079, 5.138, 6.282], [8.484, 9.173, 11.42], [1.261, 4.443, 6.589], [3.989, 6.282, 10.592], [0.442, 7.311, 6.53], [4.412, 9.281, 10.874], [1.574, 8.473, 6.796], [0.241, 3.421, 5.788], [9.214, 2.897, 6.104], [4.755, 10.26, 13.286], [8.537, 1.519, 5.445], [8.112, 7.9, 6.112], [5.745, 7.101, 8.87], [7.882, 7.853, 7.732], [10.353, 6.924, 7.981], [1.426, 2.656, 9.997], [0.191, 0.215, 11.301], [0.047, 7.806, 9.379], [9.416, 10.158, 10.518], [8.66, 7.525, 11.441], [9.411, 3.879, 10.111], [7.291, 6.694, 8.722], [4.309, 4.074, 7.018], [9.866, 1.146, 17.136], [3.088, 0.791, 16.072], [3.362, 9.729, 8.527], [4.557, 2.524, 7.33], [8.149, 4.062, 5.72], [8.451, 0.153, 7.594], [8.473, 1.536, 8.462], [9.799, 9.246, 9.242], [3.97, 10.409, 9.822], [7.405, 5.312, 7.873], [1.58, 8.241, 9.517], [3.285, 7.091, 8.094], [7.002, 2.208, 8.532], [9.685, 7.836, 5.677], [3.936, 5.021, 15.667], [7.526, 7.008, 14.38], [7.805, 6.767, 10.252], [1.241, 4.712, 11.061], [4.493, 4.009, 14.526], [7.957, 2.247, 15.052], [1.687, 0.655, 11.665], [8.725, 1.06, 10.002], [5.97, 7.206, 13.899], [4.376, 4.826, 8.452], [2.098, 3.326, 11.393], [2.262, 9.91, 12.489], [1.7, 2.091, 12.452], [0.481, 3.986, 9.725], [0.984, 4.418, 8.209], [2.87, 0.827, 10.536], [6.362, 4.838, 11.836], [9.368, 2.627, 7.702], [7.386, 0.816, 15.541], [7.318, 6.586, 5.547], [1.026, 5.926, 5.951], [5.529, 4.662, 6.092], [1.095, 9.902, 20.453], [3.87, 6.399, 22.732], [6.357, 1.153, 24.491], [3.87, 9.899, 22.734], [6.561, 2.896, 20.051], [6.4, 6.4, 22.535], [1.152, 6.395, 22.556], [5.825, 4.224, 18.291], [6.356, 4.651, 24.489], [3.558, 1.145, 24.552], [7.714, 1.085, 20.49], [8.797, 8.147, 24.555], [1.112, 4.646, 24.512], [6.357, 8.156, 24.485], [9.127, 2.892, 22.74], [5.349, 9.057, 16.749], [6.7, 9.787, 20.405], [3.891, 0.926, 19.438], [5.352, 8.169, 20.98], [10.474, 4.611, 20.815], [5.288, 9.86, 19.016], [6.399, 9.906, 22.531], [2.409, 6.396, 24.135], [3.252, 2.877, 19.209], [1.201, 6.311, 20.457], [9.251, 1.109, 19.119], [10.244, 1.144, 23.035], [6.122, 0.43, 17.073], [7.65, 9.897, 24.119], [7.798, 4.832, 20.328], [1.154, 9.897, 22.554], [3.178, 0.432, 17.63], [2.659, 6.586, 19.051], [2.409, 2.895, 24.135], [4.604, 1.346, 15.688], [10.242, 4.644, 23.037], [7.747, 10.264, 18.228], [7.65, 6.397, 24.122], [2.409, 9.896, 24.136], [9.126, 9.895, 22.738], [10.46, 4.439, 16.906], [9.572, 2.554, 14.992], [6.402, 2.895, 22.532], [1.54, 2.906, 20.453], [5.236, 1.235, 20.94], [7.722, 8.068, 19.892], [7.65, 2.894, 24.121], [3.557, 8.146, 24.551], [4.988, 4.649, 23.016], [4.078, 8.251, 18.539], [6.549, 6.466, 20.414], [1.154, 2.891, 22.553], [3.872, 2.898, 22.736], [9.366, 4.574, 19.023], [3.952, 4.823, 19.112], [10.494, 6.342, 18.826], [4.987, 8.15, 23.013], [4.989, 1.149, 23.015], [3.001, 7.868, 16.919], [1.113, 8.148, 24.512], [8.796, 4.644, 24.553], [0.345, 8.092, 20.99], [10.243, 8.147, 23.037], [5.236, 4.604, 20.79], [10.408, 1.179, 20.86], [5.905, 2.059, 11.558], [1.113, 1.148, 24.512], [8.799, 1.143, 24.554], [8.218, 2.896, 18.773], [9.127, 6.396, 22.743], [3.556, 4.648, 24.55], [2.824, 9.97, 15.211], [8.079, 5.858, 17.834], [5.21, 6.618, 18.912], [3.64, 7.84, 12.945], [7.984, 8.016, 15.587], [0.092, 7.884, 16.552], [8.397, 7.03, 12.942], [3.584, 3.694, 11.89], [3.157, 4.66, 17.066], [5.245, 5.869, 16.214], [4.509, 5.709, 12.514], [0.314, 2.832, 18.801], [2.833, 9.308, 19.709], [5.678, 1.77, 18.5], [7.346, 2.584, 13.585], [5.03, 2.001, 13.428], [0.244, 2.586, 16.496], [10.256, 9.794, 18.971], [7.585, 3.296, 11.361], [6.839, 4.941, 16.757], [8.866, 8.304, 17.618], [2.364, 1.088, 20.742], [2.496, 4.71, 20.659], [4.228, 8.295, 15.102], [1.4, 6.368, 16.915], [7.296, 3.219, 16.194]]}, "structure_after_r2SCAN": {"cell_angstrom": [10.5, 10.5, 30.0], "elements": "Si Si Si O O Si O Si O O O O O Si O Si O Si O O O Si O O Si O O O O O Si Si Si O Si Si O Si O O O O Si O Si O O O O O Si Si O O O Si Si O O O Si O O Si O O O O O O O O Hf O O O Hf O O O O O O O O O O O Hf Hf O O O O Hf O Hf Hf Hf Hf Hf O O O O Hf O Hf O Hf Hf O O O O Hf O O Hf O Hf Hf Hf O O Hf Hf O Hf Hf O O O O Hf O O O O O O O O O O O O O O O O O O Ce O O O O Ce Ta O Ce Ta Ce O O Ce Ce O", "tags": "1000001001111010101000100000111111001100000110100011111111101111011010001222122122122221111112211121212112121222112111222112211122122121112212211111111111111111111111111", "positions_angstrom": [[3.9, 9.091, 12.406], [4.351, 6.326, 9.028], [2.448, 8.462, 8.179], [2.838, 4.144, 6.339], [7.627, 9.33, 5.482], [5.653, 1.527, 7.929], [5.184, 0.728, 9.231], [7.677, 0.293, 6.176], [6.146, 0.677, 6.609], [8.162, 5.168, 14.957], [10.191, 7.137, 10.779], [3.603, 5.359, 14.723], [2.62, 1.394, 15.886], [7.079, 5.138, 6.282], [8.523, 9.118, 11.431], [1.261, 4.443, 6.589], [3.991, 6.228, 10.581], [0.442, 7.311, 6.53], [4.412, 9.22, 10.867], [1.574, 8.473, 6.796], [0.241, 3.421, 5.788], [9.214, 2.897, 6.104], [5.091, 9.736, 13.315], [8.537, 1.519, 5.445], [8.112, 7.9, 6.112], [5.745, 7.101, 8.87], [7.882, 7.853, 7.732], [10.353, 6.924, 7.981], [1.328, 2.553, 9.898], [0.284, 0.006, 11.374], [0.07, 7.797, 9.361], [9.476, 10.105, 10.538], [8.728, 7.465, 11.426], [9.352, 3.834, 10.011], [7.291, 6.694, 8.722], [4.309, 4.074, 7.018], [10.513, 0.399, 17.025], [3.603, 0.094, 16.148], [3.362, 9.729, 8.527], [4.557, 2.524, 7.33], [8.149, 4.062, 5.72], [8.451, 0.153, 7.594], [8.473, 1.536, 8.462], [9.813, 9.229, 9.23], [3.976, 10.378, 9.838], [7.405, 5.312, 7.873], [1.595, 8.24, 9.521], [3.285, 7.091, 8.094], [7.002, 2.208, 8.532], [9.685, 7.836, 5.677], [4.542, 4.296, 15.555], [7.897, 6.671, 14.391], [7.818, 6.764, 10.249], [1.131, 4.581, 11.052], [5.05, 3.164, 14.528], [8.696, 1.729, 14.896], [1.764, 0.53, 11.752], [8.812, 1.031, 10.0], [6.318, 6.813, 13.949], [4.376, 4.826, 8.452], [2.007, 3.189, 11.3], [2.494, 9.897, 12.637], [1.613, 2.019, 12.404], [0.434, 3.92, 9.669], [0.984, 4.418, 8.209], [2.856, 0.763, 10.559], [6.477, 4.657, 11.742], [9.368, 2.627, 7.702], [7.838, 0.382, 15.292], [7.318, 6.586, 5.547], [1.026, 5.926, 5.951], [5.529, 4.662, 6.092], [1.85, 9.159, 20.357], [4.66, 5.66, 22.628], [7.147, 0.414, 24.387], [4.66, 9.16, 22.63], [7.302, 2.153, 19.93], [7.19, 5.66, 22.431], [1.943, 5.656, 22.452], [6.531, 3.5, 18.143], [7.146, 3.911, 24.385], [4.348, 0.406, 24.448], [8.461, 0.336, 20.37], [9.587, 7.408, 24.451], [1.902, 3.907, 24.408], [7.147, 7.416, 24.381], [9.917, 2.153, 22.636], [5.866, 8.351, 16.673], [7.4, 9.066, 20.315], [4.611, 0.191, 19.36], [6.109, 7.429, 20.871], [11.217, 3.863, 20.688], [5.986, 9.124, 18.904], [7.189, 9.167, 22.427], [3.199, 5.657, 24.031], [4.002, 2.141, 19.108], [1.942, 5.571, 20.359], [10.0, 0.379, 19.029], [11.034, 0.405, 22.931], [6.837, -0.37, 16.997], [8.44, 9.158, 24.015], [8.516, 4.102, 20.218], [1.944, 9.158, 22.45], [3.585, -0.294, 17.695], [3.397, 5.831, 18.961], [3.199, 2.156, 24.031], [5.178, 0.498, 15.818], [11.032, 3.905, 22.933], [8.462, 9.542, 18.094], [8.44, 5.658, 24.018], [3.199, 9.157, 24.032], [9.916, 9.156, 22.634], [11.027, 3.732, 16.84], [10.308, 1.822, 14.895], [7.192, 2.156, 22.428], [2.282, 2.16, 20.35], [6.006, 0.485, 20.826], [8.45, 7.361, 19.782], [8.44, 2.154, 24.017], [4.347, 7.407, 24.447], [5.778, 3.91, 22.912], [4.75, 7.495, 18.417], [7.275, 5.746, 20.3], [1.944, 2.151, 22.449], [4.662, 2.158, 22.632], [10.062, 3.866, 18.928], [4.668, 4.09, 19.013], [11.215, 5.617, 18.726], [5.777, 7.411, 22.909], [5.78, 0.41, 22.911], [3.543, 7.136, 16.848], [1.903, 7.409, 24.408], [9.586, 3.904, 24.449], [1.086, 7.354, 20.875], [11.033, 7.408, 22.933], [5.979, 3.879, 20.661], [11.179, 0.459, 20.739], [6.156, 1.789, 11.79], [1.904, 0.409, 24.408], [9.59, 0.404, 24.45], [8.953, 2.161, 18.677], [9.917, 5.657, 22.639], [4.346, 3.909, 24.446], [3.194, 9.359, 15.229], [8.73, 5.236, 17.781], [5.946, 5.901, 18.777], [3.75, 7.557, 12.892], [8.407, 7.642, 15.612], [0.642, 7.042, 16.364], [8.642, 6.892, 12.916], [3.511, 3.616, 11.654], [3.741, 3.962, 16.95], [5.814, 5.161, 16.11], [4.545, 5.355, 12.377], [1.047, 2.084, 18.664], [3.581, 8.514, 19.681], [6.413, 1.007, 18.361], [8.106, 2.152, 13.442], [5.897, 1.223, 13.757], [0.906, 1.879, 16.48], [10.977, 9.051, 18.873], [7.747, 3.132, 11.384], [7.484, 4.375, 16.66], [9.572, 7.616, 17.58], [3.125, 0.351, 20.675], [3.234, 3.961, 20.56], [4.619, 7.745, 15.011], [2.016, 5.596, 16.817], [8.142, 2.75, 16.037]]}, "run_times": ["melt and quench of 2 cells with the learned potential PET-MAD, 64 runs (169 atoms): 2,068 to 5,326 s each on 4 vCPUs (AMD EPYC, Intel Xeon).", "r²SCAN relaxation, 127 runs (169 atoms): 461 to 5,617 s each on 16 vCPUs (AMD EPYC, Intel Xeon).", "HSE06 single point, 4 runs (169 atoms): 771 to 1,297 s each on 16 vCPUs (AMD EPYC, Intel Xeon)."]}